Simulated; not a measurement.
{"formula": "ScVTe2O8", "space_group": "P2_1/c", "property": "point defect", "of": {"defect": "Sc on Te's site", "site": ["Te", "4e", 0.2059, 0.6551, 0.0663]}, "method": {"name": "r²SCAN+rVV10 supercell at one k-point, searched from several starting structures in PBEsol, corrected for its size, and set against HSE06's band edges", "program": "VASP 6.6.1, with our DFT code for the band edges and the permittivity, and pydefect 0.10.1 for the correction"}, "notes": ["Charges from +3 to −1 were calculated, in a supercell of 96 atoms whose images lie 9.3 Å apart. There, at one mean-value k-point, away from Γ, VASP relaxed 15 defect structures with PBEsol, and then, with r²SCAN+rVV10, the best at each charge that the defect held. A relaxation stops, often at its first step in the second functional, once it is predicted to gain under 4 meV more in the first or 8 meV in the second, and that gain is counted. One that runs out of steps may have up to 50 meV left. The size correction (after Kumagai and Oba) uses a static permittivity of 14 to 26 by axis. Of two sites it is on the one that is lowest at a charge of −1, by 0.01 eV in PBEsol. Its other charges were started only there, and on another site its levels may differ.", "This Sc has no valence electron left to give once the defect's charge is −1, so at +3 the further holes are on the host's atoms. Only the nearest neighbours are listed, so longer bonds may be left out.", "The remaining notes are on the crystal's structure and ground state.", "In our tests on thirteen oxides of pentavalent V, the gap in r²SCAN was from 13% narrower than the measured one to 30% wider, and more often wider."], "caution": "Some of these results are doubtful; see the notes after them.", "values": {"stable_charges": null, "transition_levels": null, "formation_energy_with_fermi_level_at_valence_band_top_eV": null, "formation_energy_with_fermi_level_in_mid_gap_eV": null}, "structure": {"cell": {"a": 7.786, "b": 5.072, "c": 17.851, "beta": 112.03}, "sites": [["Sc", "4e", 0.0205, 0.2278, 0.1745], ["V", "4e", 0.2891, 0.2091, 0.4273], ["Te", "4e", 0.2059, 0.6551, 0.0663], ["Te", "4e", 0.3505, 0.7389, 0.2798], ["O", "4e", 0.0309, 0.0986, 0.5708], ["O", "4e", 0.1043, 0.0877, 0.904], ["O", "4e", 0.1152, 0.5641, 0.2521], ["O", "4e", 0.2426, 0.5656, 0.8614], ["O", "4e", 0.2621, 0.0359, 0.2156], ["O", "4e", 0.3424, 0.0926, 0.5295], ["O", "4e", 0.3633, 0.5705, 0.1763], ["O", "4e", 0.46, 0.1262, 0.919]], "relaxed_in": "r²SCAN+rVV10", "starting_structure": "a calculated one from the Materials Project"}, "ground_state": {"method": "r²SCAN+rVV10", "program": "our DFT code", "energy_above_hull_meV_per_atom": 0, "magnetic_order": "none"}, "notes_on_the_results": {"notes": ["The band edges are HSE06's, by our DFT code, 4.0 eV apart. Aligned by the mean electrostatic potential, HSE06's valence-band top lies 0.52 eV below r²SCAN+rVV10's, and its conduction-band bottom 0.50 eV above r²SCAN+rVV10's, whose gap is 2.97 eV with the supercell's settings. These values leave out spin–orbit coupling, which hardly changes the ground state's gap. Unless it is said below, a deep level stays put while those edges move, so its depth changes by that edge's shift.", "The defect's levels aren't settled, since at a charge of +1 the whole cell rearranged. Started from the same rearrangement, the perfect supercell gains nothing that matters in PBEsol, so the rearrangement is the defect's own, and reaches too far for this cell.", "The study goes on without counting those runs of the defect, so none of the numbers below is settled. As the Fermi level rises through the gap, the defect's charge goes from +3 to −1. (+3/−1) lies 1.43 eV above the valence-band top and 2.56 eV below the conduction-band bottom. It takes more than one electron at once (negative U), and there the charge +2 lies 0.69 eV higher, +1 lies 1.40 eV higher and 0 lies 0.31 eV higher with its hole self-trapped (and its self-interaction taken out). A missing state could only deepen the acceptor level.", "At a charge of −1, it has 5 O at 2.02 to 2.19 Å, where Te had 3 O at 1.90 to 1.93 Å. At a charge of +3, it has 5 O at 2.02 to 2.40 Å, where Te had 4 O at 1.90 to 2.47 Å, and lies 0.6 Å off the site, and 4 O atoms have moved 0.9 to 1.0 Å off their sites.", "Formation energy, not settled: 1.96 eV with the Fermi level in mid-gap (−1.78 eV at the valence-band top and −0.04 eV at the conduction-band bottom), under the conditions of growth that favour the defect most, with chemical potentials, counted from the elements at 0 K, of −7.33 eV for Sc and 0.00 eV for Te, in equilibrium with solid ScVO₄ from the Materials Project and solid Sc₂TeO₆ from the Materials Project. Under the conditions that favour it least, it costs 0.32 eV more. Where the energy is below zero, the defect would form until it had moved the Fermi level.", "At a charge of 0 the defect can capture an electron from the conduction-band bottom, which frees 2.87 eV. Its luminescence isn't settled, since its levels aren't, so these numbers are only for information. The atoms then move, by 3.6 amu^½ Å in mass-weighted distance, and give 0.99 eV to phonons, so the emission peaks at 1.88 eV. Of that relaxation, 0.20 eV is the correction for the cell's size, mostly for the ions' polarisation beyond it. The motion and its forces are only those within the cell. By the forces that set off that motion, the phonons' mean energy is 64 meV, and so the Huang–Rhys factor is 15. That makes the band 0.59 eV wide at half its height in the cold, and 0.64 eV at 300 K. The two states' parabolas cross 0.90 eV up, which is the classical barrier to capture without light. Any error in HSE06's gap passes into these energies. This capture is at the level (0/−1), 1.12 eV above the valence-band top and 2.87 eV below the conduction-band bottom. That isn't among the levels above, since the state at a charge of 0 misses being stable by 0.31 eV where it comes nearest. In that state the hole traps itself. 27% of its orbital is on one Te, with 46% in all on four O nearby. The Te's 5 bonds to O, of 1.87 to 2.34 Å, change by between −0.28 and +0.01 Å. Another bond of 1.94 Å, between one O and one Te, lengthens by 0.20 Å.", "At a charge of +3, +2 and +1 at least one starting structure didn't settle, or rearranged the whole cell, and is left out. Where Sc has a partly filled d or f shell, its levels are less sure, since r²SCAN misplaces such a shell.", "These further numbers aren't settled. Another state at a charge of +1 isn't counted, since the whole cell rearranged. If it is counted, then by r²SCAN+rVV10's own states, at +3, +2, +1, 0 and −1, without the trapped one, (+3/+1) lies 1.42 eV above the valence-band top, and (+1/−1) lies 1.45 eV above the valence-band top."], "on_the_method": {"known_error": "This sort of defect wasn't checked systematically, but donors' levels deeper than 0.1 eV were 0.4 eV from measured ones on average, and anion vacancies' 0.6 eV; formation energies were 0.5 eV off for Schottky and Frenkel pairs, nearly all in halides, and a like calculation of neutral oxygen vacancies was 0.8 eV off."}}, "run_times": {"this_property": ["Our DFT code, r²SCAN single point, 2 runs (48 atoms): 14 s (18 k-points) and 27 s (70 k-points) on 16 vCPUs (AMD EPYC).", "Our DFT code, r²SCAN single point with band energies, 3 runs (48 atoms, 18 k-points): from 30 s (bands at 42 k-points) to 32 s (bands at 33 k-points) on 16 vCPUs (AMD EPYC), summing to 92 s.", "Our DFT code, HSE06 single point with band energies (48 atoms, 8 k-points, bands at 4 k-points): 4.1 min on 16 vCPUs (AMD EPYC).", "Our DFT code, r²SCAN single point with band energies (48 atoms, 32 k-points, bands at 4 k-points): 28 s on 16 vCPUs (Intel Xeon).", "Our DFT code, r²SCAN DFPT Γ-point phonons, permittivity and Born charges with their ground state (48 atoms, 18 k-points, further k-points of its own for the field's response): 5.2 min on 16 vCPUs (Intel Xeon).", "pydefect, finite-size charge corrections, 26 runs: 2 to 7 s each on 4 vCPUs (AMD EPYC), summing to 91 s.", "Its runs, timed or not, include those on the perfect crystal, and any on an element, but not those behind its hull of competing phases."]}}